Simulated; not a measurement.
{"formula": "Cu3SeS2", "space_group": "Cmcm", "property": "relaxed structure and formation energy", "method": {"name": "r²SCAN", "program": "dft", "known_error": "On compounds other than oxides and halides in our tests, it missed measured formation enthalpies by 0.06 eV per atom and volumes by 1.6% on average. Its competing phases and elements may have used any of our builds. Put on one zero, their energies agreed within 0.13 meV per atom in nine of ten, but about one magnetic run in fifty ended in another state."}, "notes": ["A learned potential took the relaxation's first steps, and DFT finished it. No distortion of lower symmetry was looked for, except any that an order of spins or orbitals brings, so the crystal may be unstable against one.", "The hull is built from a list of measured and predicted phases of these elements, in the same method. Most of those were relaxed by a learned potential and then loosely by DFT, which in a few left the potential's cell as it was.", "In our tests the cohesive energies of 22 transition metals missed by 0.4 eV per atom on average, and a compound carries its elements' errors in proportion.", "The states at the Fermi level are averaged over about 0.1 eV.", "A label such as Cu1 counts that element's sites, in the structure's order.", "The formation energy is relative to fcc Cu, trigonal Se and orthorhombic S₈.", "Our list of phases has no other structure of this formula, so none was compared."], "structure": {"cell": {"a": 3.843, "b": 6.766, "c": 16.58}, "sites": [["Cu", "4c", 0, 0.1086, 0.25], ["Cu", "8f", 0, 0.1595, 0.6014], ["Se", "4c", 0, 0.7791, 0.25], ["S", "8f", 0, 0.4935, 0.5638]], "relaxed_in": "r²SCAN", "before_relaxation": {"source": "a calculated one from the Open Quantum Materials Database", "space_group": "Cmcm", "cell": {"a": 3.894, "b": 6.771, "c": 16.678}, "sites": [["Cu", "4c", 0, 0.1362, 0.25], ["Cu", "8f", 0, 0.1623, 0.6006], ["Se", "4c", 0, 0.8038, 0.25], ["S", "8f", 0, 0.4966, 0.5637]]}}, "values": {"formation_energy_eV_per_atom": -0.197, "energy_above_hull_meV_per_atom": 68, "cohesive_energy_eV_per_atom": 3.55, "band_gap_eV": 0.0, "states_at_fermi_level_per_eV_per_atom": 0.28, "unenhanced_sommerfeld_coefficient_mJ_per_K2_per_mol_of_atoms": 0.66, "density_g_per_cm3": 5.14, "volume_Å3_per_atom": 17.96, "magnetic_order": "none", "dimensions_of_bonding": 3, "is_polar": false, "nearest_neighbours_Å": {"S–S": 2.12, "Cu–Se": 2.23, "Cu–S": 2.31}, "neighbours": {"Cu1": "3 Se (1 at 2.23 and 2 at 2.24 Å) [CuSe₃ trigonal plane]", "Cu2": "3 S (2 at 2.31 and 1 at 2.34 Å) and 1 Se at 2.50 Å [CuS₃Se tetrahedron, angles 96 to 113°]", "Se": "5 Cu (1 at 2.23, 2 at 2.24 and 2 at 2.50 Å)", "S": "1 S at 2.12 Å and 3 Cu (2 at 2.31 and 1 at 2.34 Å)"}, "shortest_distances_of_other_pairs_Å": {"Cu–Cu": 3.06}, "lowest_mixture_of_other_formulas": [{"formula": "Cu3Se2S", "space_group": "Cmcm", "share_of_atoms": 0.5, "formation_energy_eV_per_atom": -0.239, "structure_is_from": "OQMD"}, {"formula": "CuS", "space_group": "R-3m", "share_of_atoms": 0.5, "formation_energy_eV_per_atom": -0.293, "structure_is_from": "our own calculations"}], "energy_above_that_mixture_meV_per_atom": 68}, "notes_on_the_results": {"notes": ["Through its 3 Se, Cu1 shares corners with 12 Cu (Cu–Se–Cu 80 to 121°). Through its 1 Se and 3 S, Cu2 shares corners with 10 Cu (Cu–Se/S–Cu 80 to 161°).", "The CuS in the mixture lies 8 meV per atom below a measured form, which is in space group P6_3/mmc (COD 9009723).", "The relaxed crystal is itself among the listed phases, one from OQMD.", "No lower state came from starting with parallel spins.", "Its electrons could fill whole bands, but these overlap the next by at least 1.60 eV."]}, "run_times": {"relaxation_and_ground_state": ["The learned potential PET-MAD, first guess at the structure, which DFT may not use (12 atoms): 16 s on 4 vCPUs (AMD EPYC).", "r²SCAN single point, 2 runs (12 atoms): 28 s (200 k-points, light settings) and 32 s (48 k-points, spin-polarised) on 4 vCPUs (Intel Xeon).", "r²SCAN single point, 3 runs (12 atoms): from 10 s (200 k-points, spin-polarised, light settings) to 18 s (507 k-points) on 16 vCPUs, summing to 42 s.", "r²SCAN relaxation (12 atoms, 200 k-points, 6 steps): 10 s on 16 vCPUs (AMD EPYC).", "r²SCAN single point with band energies (12 atoms, 200 k-points, bands at 206 k-points): 23 s on 16 vCPUs (Intel Xeon).", "Together these used 25 vCPU-minutes."]}}